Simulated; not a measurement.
{"formula": "MgPuCl6", "space_group": "C2/m", "property": "effective masses", "method": {"name": "r²SCAN+rVV10 without spin–orbit coupling or phonons, as the bare bands' conductivity masses, averaged over each edge's carriers at 300 K", "program": "The DFT code and BoltzTraP2 26.3.1", "known_error": "We have no test on magnets or on bands as narrow as its electrons', whose masses depend strongly on the functional, and whose real carriers often hop as small polarons."}, "notes": ["A carrier's mass is the harmonic mean over directions.", "The distance to the next band is the least at one k-point, among the states within 0.1 eV of the edge.", "A density-of-states mass is that of one band with both spins which would hold as many carriers.", "The moments are held in their order, which a real crystal may have lost at 300 K. Another order, even of nearly the same energy, can halve or double a heavy mass.", "Values are capped at 50 mₑ. A heavier mass is only rough, and the interpolation's noise can make it far too light.", "In reality an actinide's 5f bands are much changed by spin–orbit coupling and by correlation, which are left out, so the figures for any edge that is made of them are only a rough guide.", "Coordinates of k are in the reciprocal axes of the conventional cell.", "The remaining notes are on the crystal's structure and ground state.", "A partly filled 5f shell has several states in r²SCAN, and a calculation can end in one that is up to 0.1 eV per atom above the lowest, with another gap and another ranking of the magnetic orders.", "r²SCAN puts the filled 5f levels of plutonium too high and the empty ones too low, so the real gap may be much wider than r²SCAN's, as it was by 1.5 to 2 eV in our tests of three dioxides.", "r²SCAN+rVV10 can choose the wrong magnetic order, or give one to a crystal that really has none."], "caution": "Some of these results are doubtful; see the notes after them.", "values": {"electron_mass_mₑ": 18, "electron_masses_by_direction_mₑ": {"at 16° from a": 9.3, "at 16° from the normal to the ab plane": 18, "along b": "over 50"}, "electron_mass_within_layers_mₑ": 12, "electron_density_of_states_mass_mₑ": 11, "effective_density_of_conduction_states_at_300_K_per_cm3": 8.9e+20, "conduction_bottom_at": "near k = (0.47, 0, −0.52)", "distance_to_the_next_conduction_band_of_its_spin_eV": 0.19, "distance_to_the_conduction_bottom_of_the_other_spin_eV": 1.05, "hole_mass_mₑ": 2.3, "hole_masses_by_direction_mₑ": {"at 13° from [10−1]": 1.3, "at 14° from [101]": 3.5, "along b": 3.9}, "hole_mass_within_layers_mₑ": 1.9, "hole_density_of_states_mass_mₑ": 1.4, "effective_density_of_valence_states_at_300_K_per_cm3": 4.3e+19, "valence_top_at": "Γ", "distance_to_the_next_valence_band_of_its_spin_eV": 0.23, "distance_to_the_valence_top_of_the_other_spin_eV": 0.46}, "structure": {"cell": {"a": 6.373, "b": 10.828, "c": 6.351, "beta": 107.08}, "sites": [["Mg", "2a", 0, 0, 0], ["Pu", "2d", 0, 0.5, 0.5], ["Cl", "4i", 0.2494, 0, 0.7546], ["Cl", "8j", 0.2365, 0.1578, 0.2403]], "relaxed_in": "r²SCAN+rVV10", "starting_structure": "a calculated one from the Alexandria database"}, "ground_state": {"method": "r²SCAN+rVV10", "program": "dft", "energy_above_hull_meV_per_atom": 45, "magnetic_order": "ferromagnetic", "kind_of_order_is_decided_in_this_method": false}, "notes_on_the_results": {"notes": ["Electrons, whose edge lies at a point near k = (0.47, 0, −0.52): 9.27 mₑ at 16° from a, 18.1 at 16° from the normal to the ab plane and 370 along b, with a harmonic mean of 18.1. Within the layers the mass runs from 9.27 mₑ at 16° from a to 18.1 at 16° from the normal to the ab plane, with a harmonic mean of 12.3. Their density-of-states mass, that of one band with both spins which would hold as many carriers as all their valleys do, is 10.8 mₑ. At the edge's own wavevector, the next band of its spin lies 0.34 eV higher. Among the states within 0.1 eV of the edge, that vertical distance falls to about 0.19 eV. The other spin's edge lies about 1.05 eV higher.", "HSE06 puts the valence top at zone-boundary point k = (0, 1, 0.5), so the holes' masses may differ from these.", "The gap of these bands, 1.05 eV, is well under HSE06's, 2.59, so their edges may be other states than the real ones, or have other shapes.", "The remaining notes are on the crystal's structure and ground state.", "The ground state's moments on plutonium are the spins alone, without the orbital moments that spin–orbit coupling brings. The real moments on plutonium, and their order, may be quite different, or they may vanish.", "The magnetic order is undecided, since the lowest states are too close to rank with confidence.", "The gap depends on the order: in r²SCAN+rVV10 and on the same k-points, another state, with opposed spins and no net moment, has a gap that is 0.10 eV wider."]}, "run_times": {"this_property": ["r²SCAN+rVV10 single point with band energies, 6 runs (8 atoms, 192 k-points, spin-polarised): from 27 s (bands at 1 k-point) to 56 s (bands at 320 k-points) on 16 vCPUs, summing to 3.9 min.", "BoltzTraP2, band interpolation and Boltzmann transport (8 atoms, 8 bands, 446 irreducible k-points): 6 s on 4 vCPUs (AMD EPYC).", "Together these used 63 vCPU-minutes."]}}